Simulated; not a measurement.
{"formula": "H2BOF3", "space_group": "P2_1/c", "property": "relaxed structure and formation energy", "method": {"name": "r²SCAN+rVV10", "program": "dft", "known_error": "On molecular and organic crystals with hydrogen in our tests, none with a Hubbard U, it put 14 formation energies 0.1 eV per atom below their measured enthalpies, and made volumes 5% too small, on average. Its competing phases and elements may have used any of our builds. Put on one zero, their energies agreed within 0.13 meV per atom in nine of ten, but about one magnetic run in fifty ended in another state."}, "notes": ["The hull is built from a list of measured and predicted phases of these elements, in the same method. Most of those were relaxed by a learned potential and then loosely by DFT, which in a few left the potential's cell as it was.", "The formation energy leaves out zero-point energy, which matters with so much hydrogen.", "The cohesive energy is relative to free atoms, and not to free molecules.", "A label such as H1 counts that element's sites, in the structure's order.", "Our list of phases has no other structure of this formula, so none was compared.", "In a crystal of molecules, the gap in r²SCAN+rVV10 was typically 35 to 45% narrower than by G₀W₀ in our tests."], "values": {"formation_energy_eV_per_atom": -2.273, "energy_above_hull_meV_per_atom": 0, "cohesive_energy_eV_per_atom": 4.63, "band_gap_eV": 8.85, "gap_is_direct": true, "least_direct_gap_eV": 8.85, "density_g_per_cm3": 2.21, "volume_Å3_per_atom": 9.22, "magnetic_order": "none", "dimensions_of_bonding": 0, "is_polar": false, "nearest_neighbours_Å": {"H–O": 0.98, "B–F": 1.37}, "neighbours": {"H1 and H2": "1 O at 0.98 to 0.99 Å, facing 1 F at 1.64 to 1.68 Å (O–H···F 160 to 171°)", "B": "3 F (1 at 1.37, 1 at 1.39 and 1 at 1.40 Å) and 1 O at 1.52 Å", "O": "2 H at 0.98 and 0.99 Å (109° apart) and 1 B at 1.52 Å", "F1, F2 and F3": "1 B at 1.37 to 1.40 Å"}, "lowest_mixture_of_other_formulas": [{"formula": "(H3O)BF4", "space_group": "P-1", "share_of_atoms": 0.857, "formation_energy_eV_per_atom": -2.172, "structure_is_from": "the Materials Project"}, {"formula": "BOF", "space_group": "Pca2_1", "share_of_atoms": 0.143, "formation_energy_eV_per_atom": -2.796, "structure_is_from": "our own calculations"}], "energy_above_that_mixture_meV_per_atom": -11}, "structure": {"cell": {"a": 4.602, "b": 7.688, "c": 8.165, "beta": 116.65}, "sites": [["H", "4e", 0.0009, 0.1535, 0.3238], ["H", "4e", 0.3245, 0.5393, 0.2668], ["B", "4e", 0.3906, 0.7031, 0.8762], ["O", "4e", 0.199, 0.632, 0.2899], ["F", "4e", 0.2151, 0.611, 0.9454], ["F", "4e", 0.311, 0.24, 0.9905], ["F", "4e", 0.4248, 0.608, 0.7401]], "relaxed_in": "r²SCAN+rVV10", "before_relaxation": {"source": "a calculated one from the Materials Project", "space_group": "P2_1/c", "cell": {"a": 5.488, "b": 7.916, "c": 9.025, "beta": 125.9}, "sites": [["H", "4e", 0.0031, 0.1646, 0.3334], ["H", "4e", 0.3089, 0.5632, 0.2351], ["B", "4e", 0.3925, 0.6924, 0.8696], ["O", "4e", 0.2142, 0.6449, 0.2689], ["F", "4e", 0.2283, 0.6133, 0.9211], ["F", "4e", 0.3251, 0.2492, 0.9804], ["F", "4e", 0.4209, 0.5929, 0.7523]]}}, "notes_on_the_results": {"notes": ["DFT reaches this structure both by itself and after a learned potential has taken the relaxation's first steps. No distortion of lower symmetry was looked for, except any that an order of spins or orbitals brings, so the crystal may be unstable against one.", "The strongest bonds, judged by their lengths, form separate H₂BOF₃ groups, and the shortest contact between those is H–F at 1.64 Å. Between atoms other than H it is O–F at 2.62 Å.", "The formation energy is relative to H₂ molecules, α-rhombohedral B, O₂ molecules and F₂ molecules.", "The relaxed crystal is itself among the listed phases, one from OQMD.", "No moments survive from a start with parallel spins.", "The band gap is direct, at Γ."]}, "run_times": {"relaxation_and_ground_state": ["r²SCAN+rVV10 single point, 2 runs (28 atoms, spin-polarised): 7 s (45 k-points) and 8 s (36 k-points) on 16 vCPUs (AMD EPYC).", "r²SCAN+rVV10 relaxation, 4 runs (28 atoms): from 8 s (36 k-points, 5 steps) to 15 s (45 k-points, 10 steps) on 16 vCPUs (AMD EPYC), summing to 44 s.", "r²SCAN+rVV10 single point with band energies, 2 runs (28 atoms, 45 k-points): 6 s (bands at 5 k-points) and 11 s (bands at 103 k-points) on 16 vCPUs (AMD EPYC).", "Together these used 20 vCPU-minutes."]}}